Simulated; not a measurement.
{"formula": "Mn2WSi", "space_group": "P4/mmm", "property": "plasma frequency and Fermi velocity", "method": {"name": "r²SCAN", "program": "The DFT code and BoltzTraP2 26.3.1", "known_error": "In our tests on 28 metals, its plasma frequencies missed the measured ones by 13% in the median and were mostly too high, most of all in the magnets Fe and FeSn, at 1.7 and 2.6 times the measured."}, "notes": ["BoltzTraP2 interpolated the bands from 369 irreducible k-points. The sums over the Fermi surface are at 300 K, without spin–orbit coupling. The plasma frequency is Drude's, unscreened. All electrons are taken to have one mean free path λ, which isn't calculated. Correlations that make electrons heavier are left out."], "values": {"plasma_frequency_eV": 3.67, "rms_fermi_velocity_1e5_m_per_s": 5.12, "resistivity_times_mean_free_path_1e-16_ohm_m2": 20.0, "lowest_plasma_frequency_eV": 3.07, "highest_plasma_frequency_eV": 3.93, "resistivity_times_mean_free_path_along_best_axis_1e-16_ohm_m2": 17.9, "resistivity_times_mean_free_path_along_worst_axis_1e-16_ohm_m2": 25.9}, "structure": {"cell": {"a": 2.921, "c": 5.616}, "sites": [["Mn", "2g", 0, 0, 0.2593], ["W", "1c", 0.5, 0.5, 0], ["Si", "1d", 0.5, 0.5, 0.5]], "relaxed_in": "r²SCAN", "starting_structure": "a calculated one from the Open Quantum Materials Database"}, "ground_state": {"method": "r²SCAN", "program": "dft", "energy_above_hull_meV_per_atom": 219, "magnetic_order": "none"}, "notes_on_the_results": {"notes": ["The plasma frequency is 3.93 eV in the ab plane and 3.07 along c, with a root mean square of 3.67. On their own k-mesh, these sums have 0.23 states per eV and atom at the Fermi level.", "The resistivity times λ is 17.9 × 10⁻¹⁶ Ω m² in the ab plane and 25.9 along c, with a harmonic mean of 20.0.", "The remaining notes are on the crystal's structure and ground state.", "Another structure of this formula, one built by analogy with a form of WTc₂Si, in space group Fm-3m, lies 92 meV per atom below the crystal."]}, "run_times": {"this_property": ["r²SCAN single point with band energies, 3 runs (4 atoms, 968 k-points): from 11 s (bands at 147 k-points) to 16 s (bands at 369 k-points) on 4 vCPUs (Intel Xeon), summing to 38 s.", "BoltzTraP2, band interpolation and Boltzmann transport, 2 runs (4 atoms, 5 bands): 6 s (147 irreducible k-points) and 7 s (369 irreducible k-points) on 4 vCPUs (AMD EPYC).", "Together these used 3.4 vCPU-minutes."]}}